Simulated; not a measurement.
{"formula": "MgTi2O4", "space_group": "I4_1/a", "property": "effective masses", "method": {"name": "r²SCAN+U without spin–orbit coupling or phonons, as the bare bands' conductivity masses, averaged over each edge's carriers at 300 K", "program": "The DFT code and BoltzTraP2 26.3.1"}, "notes": ["A carrier's mass is the harmonic mean over directions.", "The distance to the next band is the least at one k-point, among the states within 0.1 eV of the edge.", "The moments are held in their order, which a real crystal may have lost at 300 K. Another order, even of nearly the same energy, can halve or double a heavy mass.", "These masses can depend strongly on the U, and with the same U two codes differed by a quarter in one of our tests. Real carriers in such a crystal may hop as small polarons, which are left out.", "The remaining notes are on the crystal's structure and ground state.", "r²SCAN+U can choose the wrong magnetic order, or give one to a crystal that really has none.", "A U can give moments to a compound with one d electron that really has none, as it does the metal SrVO₃, and VO₂, whose ions really pair.", "With a U, an order of the d orbitals can distort a crystal far more than it really does."], "caution": "Some of these results are doubtful; see the notes after them.", "structure": {"origin_choice": 2, "cell": {"a": 6.038, "c": 8.625}, "sites": [["Mg", "4a", 0, 0.25, 0.125], ["Ti", "8d", 0, 0, 0.5], ["O", "16f", 0.0116, 0.0211, 0.7442]], "relaxed_in": "r²SCAN+U (U = 1.4 eV on Ti)", "starting_structure": "a calculated one from the Materials Project"}, "values": {"electron_mass_mₑ": 1.3, "electron_masses_by_direction_mₑ": {"in the ab plane": 1.1, "along c": 2.7}, "electron_density_of_states_mass_mₑ": 1.4, "effective_density_of_conduction_states_at_300_K_per_cm3": 4.2e+19, "distance_to_the_next_conduction_band_of_its_spin_eV": 0.16, "hole_mass_mₑ": 14, "hole_masses_by_direction_mₑ": {"in the ab plane": 34, "along c": 6.6}, "hole_density_of_states_mass_mₑ": 17, "effective_density_of_valence_states_at_300_K_per_cm3": 1.7e+21, "distance_to_the_next_valence_band_of_its_spin_eV": 0.0}, "ground_state": {"method": "r²SCAN+U", "program": "dft", "energy_above_hull_meV_per_atom": 0, "magnetic_order": "antiferromagnetic"}, "notes_on_the_results": {"notes": ["The gap of these bands, 0.96 eV, is well under HSE06's, 1.76, but HSE06 can overstate the gaps of such compounds, so either may be the nearer.", "The magnetic cell is twice as large as the crystal's primitive cell. That folds the bands, so the next band can be the same one, brought from another wavevector.", "The remaining notes are on the crystal's structure and ground state.", "The crystal's relaxation began in space group Fd-3m with 14 atoms in the primitive cell, and didn't keep that symmetry."], "on_the_method": {"known_error": "We have no test on magnets or on bands as narrow as its holes', whose masses depend strongly on the functional and the U, and whose real carriers often hop as small polarons."}}, "run_times": {"this_property": ["r²SCAN+U single point with band energies, 7 runs (28 atoms, 108 k-points, spin-polarised): from 26 s (bands at 1 k-point) to 15 min (bands at 320 k-points) on 16 vCPUs, summing to 30 min.", "BoltzTraP2, band interpolation and Boltzmann transport (28 atoms, 12 bands, 388 irreducible k-points): 18 s on 4 vCPUs (AMD EPYC).", "Together these used 8.1 vCPU-hours."]}}